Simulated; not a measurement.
{"formula": "Sr3GeS4", "space_group": "Pmn2_1", "property": "band gap", "method": {"name": "HSE06, without phonons or spin–orbit coupling, but for the values that name the coupling", "program": "dft", "known_error": "In our tests on 150 semiconductors to which it gave 1 to 4 eV, HSE06 missed the measured gap by 0.3 eV on average, and was up to about 1 eV too narrow in ionic ones."}, "notes": ["Coordinates of k are in the reciprocal axes of the conventional cell."], "values": {"band_gap_eV": 2.77, "gap_type": "direct", "valence_top_at": "zone-boundary point k = (0.5, 0.5, 0.5)", "conduction_bottom_at": "zone-boundary point k = (0.5, 0.5, 0.5)", "least_direct_gap_eV": 2.77, "band_gap_with_spin_orbit_eV": 2.76}, "structure": {"cell": {"a": 11.847, "b": 5.963, "c": 5.966}, "sites": [["Sr", "2a", 0, 0.2444, 0], ["Sr", "4b", 0.2499, 0.249, 0.4967], ["Ge", "2a", 0, 0.7767, 0.4672], ["S", "2a", 0, 0.1764, 0.4975], ["S", "2a", 0, 0.7471, 0.068], ["S", "4b", 0.2487, 0.7496, 0.4949]], "relaxed_in": "r²SCAN+rVV10", "starting_structure": "a calculated one from the Alexandria database"}, "ground_state": {"method": "r²SCAN+rVV10", "program": "dft", "energy_above_hull_meV_per_atom": 56, "band_gap_eV": 2.33, "magnetic_order": "none"}, "notes_on_the_results": {"notes": ["The gap with spin–orbit coupling is HSE06's, less the 0.01 eV that the coupling takes from the gap in r²SCAN on this structure."]}, "run_times": {"this_property": ["HSE06 single point with band energies (16 atoms, 24 k-points, bands at 4 k-points): 34 s on 16 vCPUs (AMD EPYC).", "r²SCAN single point, 2 runs (16 atoms): 18 s (24 k-points) and 38 s (100 k-points) on 4 vCPUs (AMD EPYC).", "r²SCAN single point with band energies (16 atoms, 24 k-points, bands at 57 k-points): 19 s on 16 vCPUs (AMD EPYC).", "r²SCAN single point with band energies (16 atoms, 24 k-points, bands at 14 k-points): 25 s on 4 vCPUs (AMD EPYC).", "r²SCAN+SOC single point with band energies (16 atoms, 24 k-points, with a search for the band edges over many further k-points): 99 s on 16 vCPUs (AMD EPYC).", "Together these used 46 vCPU-minutes.", "Of these, the runs added for a study of the band edges with spin–orbit coupling (methods run: r²SCAN, r²SCAN+SOC) used 37 vCPU-minutes.", "A calculation may also rest on runs that weren't added for it."]}}